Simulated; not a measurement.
{"formula": "Be2Ge2As3P", "space_group": "C2", "property": "point defect", "of": {"defect": "Li on Be's site"}, "method": {"name": "HSE06 supercell at one k-point, with the atoms held where r²SCAN left them after a search in PBEsol, and corrected for its size", "program": "VASP 6.6.1, with our DFT code for the band gap and the permittivities, and pydefect 0.10.1 for the correction", "known_error": "Only two deep acceptors' levels were checked, which were 0.06 and 0.13 eV deeper than measured."}, "notes": ["Charges from +1 to −1 were calculated, in a supercell of 48 atoms whose images lie 10.0 Å apart. There, at one mean-value k-point, away from Γ, VASP relaxed six defect structures with PBEsol, and then, with r²SCAN, the best at each charge that the defect held. A relaxation stops, often at its first step in the second functional, once it is predicted to gain under 4 meV more in the first or 8 meV in the second, and that gain is counted. One that runs out of steps may have up to 50 meV left. The size correction (after Kumagai and Oba) uses a static permittivity of 11.7 to 12.0 by axis.", "Only the nearest neighbours are listed, so longer bonds may be left out.", "A shallow level's depth isn't the hybrid's own, since the model takes its mass and permittivity from the study in r²SCAN."], "caution": "Some of these results are doubtful; see the notes after them.", "values": {"host_band_gap_eV": 1.33, "stable_charges": [0, -1], "transition_levels": [{"charges": "0/-1", "above_valence_band_eV": 0.04, "below_conduction_band_eV": 1.29, "kind": "shallow acceptor"}]}, "structure": {"cell": {"a": 11.984, "b": 5.35, "c": 5.342, "beta": 116.46}, "sites": [["Be", "4c", 0.1216, 0, 0.8631], ["Ge", "4c", 0.1235, 0.4864, 0.379], ["As", "2a", 0, 0.7696, 0], ["As", "4c", 0.2501, 0.2428, 0.2199], ["P", "2b", 0, 0.2189, 0.5]], "relaxed_in": "r²SCAN", "starting_structure": "a calculated one from the Open Quantum Materials Database"}, "ground_state": {"method": "r²SCAN", "program": "our DFT code", "energy_above_hull_meV_per_atom": 3, "magnetic_order": "none"}, "notes_on_the_results": {"notes": ["VASP then ran HSE06 on two of the defect's structures and on the perfect cell, with the atoms held. Those are the states that were stable in r²SCAN or might become so, and the hybrid hasn't tested any other charge. The valence-band top is the perfect cell's highest level, moved by r²SCAN's step from its k-point to the true top, and the gap of 1.3 eV is HSE06's by our DFT code.", "As the Fermi level rises through the gap, the defect's charge goes from 0 to −1. (0/−1) is shallow: no deeper state of its hole was found, and a hydrogen-like model with a calculated band mass of 0.36 free-electron masses binds it by roughly 0.035 eV. No positive state was found to be stable in the gap.", "Counting from the valence-band top, the study from r²SCAN's energies, in the same gap, has (0/−1) shallow, about 0.035 eV from the valence-band top by a hydrogen-like model.", "At a charge of −1, it has 1 P at 2.31 Å and 3 As at 2.37 Å, where Be had 1 P at 2.18 Å and 3 As at 2.26 Å.", "In HSE06 some of the charge is in a band at a charge of 0, so that state is left out.", "These further numbers aren't settled. A state at a charge of 0 isn't counted, since some of the charge is in a band. If it is counted, then by HSE06's own states, at 0 and −1, (0/−1) lies 0.12 eV above the valence-band top. The energy of so spread a hole depends on the cell. At its one k-point, the perfect crystal's highest filled level lies 0.30 eV below the valence-band top, and the hole gains up to 0.14 eV by exchange with itself.", "The remaining notes are on the crystal's structure and ground state.", "At its size, the gap in r²SCAN is typically 20 to 40% too narrow, by our tests, and can be under half the real one."]}, "run_times": {"this_property": ["Our DFT code, r²SCAN single point (8 atoms, 60 k-points): 11 s on 4 vCPUs (AMD EPYC).", "Our DFT code, HSE06 single point with band energies (8 atoms, 5×5×5 k-mesh, bands at 3 k-points): 99 s on 16 vCPUs (AMD EPYC).", "Our DFT code, r²SCAN single point with band energies (8 atoms, 135 k-points, bands at 4 k-points): 16 s on 4 vCPUs (AMD EPYC).", "Our DFT code, r²SCAN DFPT Γ-point phonons, permittivity and Born charges with their ground state (8 atoms, 128 k-points, 432-point k-mesh for the density and further k-points of its own for the field's response): 1.8 min on 16 vCPUs (AMD EPYC).", "pydefect, finite-size charge corrections, 6 runs: 2 to 3 s each on 4 vCPUs, summing to 13 s.", "Its runs, timed or not, include those on the perfect crystal, and the semilocal search for the defect's structures."]}}